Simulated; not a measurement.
{"formula": "MgPt2Zn", "space_group": "P4/mmm", "property": "plasma frequency and Fermi velocity", "method": {"name": "r²SCAN", "program": "The DFT code and BoltzTraP2 26.3.1", "known_error": "In our tests on 28 metals, its plasma frequencies missed the measured ones by 13% in the median and were mostly too high, most of all in the magnets Fe and FeSn, at 1.7 and 2.6 times the measured."}, "notes": ["BoltzTraP2 interpolated the bands from 312 irreducible k-points. The sums over the Fermi surface are at 300 K, without spin–orbit coupling. The plasma frequency is Drude's, unscreened. All electrons are taken to have one mean free path λ, which isn't calculated. Correlations that make electrons heavier are left out."], "caution": "The crystal's structure or ground state is in some doubt; see the notes after the results.", "structure": {"cell": {"a": 2.912, "c": 6.984}, "sites": [["Mg", "1a", 0, 0, 0], ["Pt", "2h", 0.5, 0.5, 0.2619], ["Zn", "1b", 0, 0, 0.5]], "relaxed_in": "r²SCAN", "starting_structure": "a calculated one from the Alexandria database"}, "values": {"plasma_frequency_eV": 7.21, "rms_fermi_velocity_1e5_m_per_s": 11.5, "resistivity_times_mean_free_path_1e-16_ohm_m2": 11.6, "lowest_plasma_frequency_eV": 6.87, "highest_plasma_frequency_eV": 7.86, "resistivity_times_mean_free_path_along_best_axis_1e-16_ohm_m2": 9.77, "resistivity_times_mean_free_path_along_worst_axis_1e-16_ohm_m2": 12.7}, "ground_state": {"method": "r²SCAN", "program": "dft", "energy_above_hull_meV_per_atom": 5, "magnetic_order": "none"}, "notes_on_the_results": {"notes": ["The plasma frequency is 6.87 eV in the ab plane and 7.86 along c, with a root mean square of 7.21. On their own k-mesh, these sums have 0.22 states per eV and atom at the Fermi level.", "The resistivity times λ is 12.7 × 10⁻¹⁶ Ω m² in the ab plane and 9.77 along c, with a harmonic mean of 11.6.", "The remaining notes are on the crystal's structure and ground state.", "The crystal lies 5 meV per atom above another structure of this formula, one from OQMD in space group I4/mmm."]}, "run_times": {"this_property": ["r²SCAN single point with band energies, 3 runs (4 atoms, 726 k-points): from 9 s (bands at 126 k-points) to 17 s (bands at 320 k-points) on 4 vCPUs (Intel Xeon), summing to 36 s.", "BoltzTraP2, band interpolation and Boltzmann transport, 2 runs (4 atoms, 5 bands): 7 s (126 irreducible k-points) and 16 s (312 irreducible k-points) on 4 vCPUs (AMD EPYC).", "Together these used 3.9 vCPU-minutes."]}}